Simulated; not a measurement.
{"formula": "WSI", "space_group": "F-43m", "property": "band gap", "method": {"name": "HSE06, without phonons or spin–orbit coupling, but for the values that name the coupling", "program": "dft", "known_error": "We have no test on such crystals, and in our tests on other compounds of early transition metals HSE06 was usually wider than the measured gap, mostly an edge of absorption, by 0.4 to 1.0 eV."}, "notes": ["The change that spin–orbit coupling makes to the gap is from HSE06 made self-consistent with it."], "values": {"band_gap_eV": 1.9, "gap_type": "indirect", "valence_top_at": "Γ", "conduction_bottom_at": "X", "least_direct_gap_eV": 2.01, "least_direct_gap_at": "X", "band_gap_with_spin_orbit_eV": 1.75, "least_direct_gap_with_spin_orbit_eV": 1.86}, "structure": {"cell": {"a": 10.441}, "sites": [["W", "16e", 0.0935, 0.0935, 0.0935], ["S", "16e", 0.872, 0.872, 0.872], ["I", "16e", 0.3734, 0.3734, 0.3734]], "relaxed_in": "r²SCAN", "starting_structure": "a calculated one from the Alexandria database"}, "ground_state": {"method": "r²SCAN", "program": "dft", "energy_above_hull_meV_per_atom": 76, "band_gap_eV": 1.33, "band_gap_with_spin_orbit_eV": 1.19, "magnetic_order": "none"}, "run_times": {"this_property": ["HSE06 single point, 2 runs (12 atoms): 8 s (16 k-points) and 37 s (4×4×4 k-mesh) on 16 vCPUs (Intel Xeon).", "HSE06+SOC single point (12 atoms, 16 k-points): 1.8 min on 16 vCPUs (Intel Xeon).", "Together these used 40 vCPU-minutes."]}}